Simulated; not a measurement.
{"formula": "PbS2", "space_group": "Pa-3", "property": "Bader charges", "method": {"name": "r²SCAN+rVV10, with Bader's analysis of the density", "program": "our DFT code", "known_error": "In our tests on over 100 crystals, our DFT code's and VASP's mean charges of an element differed by 0.01 e in the median, and by about 0.3 e at most, in perchlorates, where our DFT code's match a calculation with all the electrons."}, "notes": ["A Bader charge is not an oxidation state: in a salt it's usually smaller, and in an alloy it also counts how the atoms share the space.", "Our own script averages the atoms' charges, and gives any maximum of the density on a bond between two like atoms of a non-metal or metalloid to those atoms.", "The values leave out spin–orbit coupling.", "The remaining notes are on the crystal's structure and ground state.", "Without spin–orbit coupling, the gap in r²SCAN+rVV10 of a compound of Pb, Bi or Po can be far wider than the real one, as it is in PbTe and Bi₂Te₃.", "With spin–orbit coupling a gap in r²SCAN+rVV10 is usually too narrow, so it needn't be nearer the real one than the gap without."], "caution": "The crystal's structure or ground state is in some doubt; see the notes after the results.", "values": {"mean_charges_e": {"Pb": 1.07, "S": -0.53}, "mean_basin_volumes_Å3": {"Pb": 25.7, "S": 28.0}}, "structure": {"cell": {"a": 6.885}, "sites": [["Pb", "4a", 0, 0, 0], ["S", "8c", 0.4128, 0.4128, 0.4128]], "relaxed_in": "r²SCAN+rVV10", "starting_structure": "a calculated one from the Open Quantum Materials Database"}, "ground_state": {"method": "r²SCAN+rVV10", "program": "our DFT code", "energy_above_hull_meV_per_atom": 73, "magnetic_order": "none"}, "notes_on_the_results": {"notes": ["The remaining notes are on the crystal's structure and ground state.", "Another structure of this formula, one from the Materials Project in space group I4/mcm, lies 46 meV per atom below the crystal."]}, "run_times": {"this_property": ["Our DFT code, r²SCAN+rVV10 single point with Bader charges (12 atoms, 128 k-points): 8 s on 4 vCPUs (AMD EPYC)."]}}